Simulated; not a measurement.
{"formula": "Ca3Au3Si", "space_group": "C2/m", "property": "optical response and colour of a metal", "method": {"name": "r²SCAN", "program": "dft", "known_error": "In our tests on 21 metals, its reflectance near 633 nm missed the measured one by 4 percentage points in the median, but by 19 to 28 in copper, TiN and AuAl₂, and in an earlier test by 38 in VN."}, "notes": ["The spectrum is that of independent particles, without local fields or spin–orbit coupling. The free electrons' damping isn't calculated, but taken as 0.1 eV. The transitions between bands are smeared by 0.1 eV, and their lifetimes, which would smooth peaks and dips, are left out.", "A reflectance is a flat surface's at normal incidence, and the colour is that of its mirror reflection in daylight. They and ε are means over polarisations. The film is free-standing and has that mean ε, and the sunlight is AM1.5G. The sphere is far smaller than the wavelength, and a value for a range is a mean over photon energy.", "r²SCAN puts the filled d bands of Au too high, so any transitions from them begin too low, in a true metal by some tenths of an eV.", "The lowest plasmon is taken as the first energy at which ε₁ rises through zero with an ε₂ under 2, or under 5 if that zero is sharp. The strongest peak of energy loss can lie far higher. Over 8 eV ε₁ often grazes zero, so the plasmon can be many eV wide, and another zero could have counted. Its energy hasn't been tested against measurement."], "structure": {"cell": {"a": 10.823, "b": 4.261, "c": 15.104, "beta": 109.61}, "sites": [["Ca", "4i", 0.0287, 0, 0.3902], ["Ca", "4i", 0.1032, 0, 0.9196], ["Ca", "4i", 0.2505, 0, 0.2341], ["Au", "4i", 0.3517, 0, 0.4554], ["Au", "4i", 0.3839, 0, 0.9217], ["Au", "4i", 0.459, 0, 0.7589], ["Si", "4i", 0.2602, 0, 0.606]], "relaxed_in": "r²SCAN", "starting_structure": "a calculated one from the Alexandria database"}, "values": {"unscreened_plasma_energy_of_free_electrons_eV": 3.35, "least_unscreened_plasma_energy_over_polarisations_eV": 1.86, "polarisation_of_plasmon_and_onset": "in the direction in which the crystal conducts best", "lowest_plasmon_eV": 11.64, "interband_onset_eV": null, "reflectance_percent": {"450 nm": 47, "550 nm": 49, "633 nm": 56, "650 nm": 58}, "permittivity_at_633_nm": {"ε1": -4.1, "ε2": 12}, "interband_ε2": {"0.5 eV": 74, "0.75 eV": 36, "1 eV": 25, "1.25 eV": 20, "1.5 eV": 17, "2 eV": 11, "3 eV": 7.5, "5 eV": 5.2}, "plasmonic_quality_−ε1/ε2_at_633_nm": 0.36, "colour_CIELAB": {"L*": 76, "a*": 2, "b*": 4, "C*": 4}, "sunlight_absorbed_by_an_opaque_piece_percent": 41, "daylight_through_a_10_nm_film_percent": 38, "width_of_hyperbolic_range_eV": 0.0, "absorption_of_a_small_sphere_in_water_um2_per_um3": {"400 to 700 nm": 28, "700 to 1350 nm": 6.7}, "mean_interband_ε2_from_800_to_2500_nm": 30}, "ground_state": {"method": "r²SCAN", "program": "dft", "energy_above_hull_meV_per_atom": 52, "magnetic_order": "none"}, "notes_on_the_results": {"notes": ["The free electrons' plasma energy is 3.35 eV (4.0 along b, 3.8 at 35° from c and 1.9 at 16° from a). The plasmon is given for light polarised in the direction in which the crystal conducts best. That polarisation's ε₁ first rises through zero at 2.41 eV, but with an ε₂ of 7.9 that is too damped to count as a plasmon. The lowest zero that is sharp, or has little loss, is the plasmon at 11.64 eV.", "Up to 8 eV, the mean ε₂ of the transitions between bands has a local peak of 6.0 at 4.4 eV. For light polarised in the direction in which the crystal conducts best, the ε₂ of the transitions between bands is already over 1 at 0.3 eV, the lowest energy that is looked at, so no onset is given. A clear window, in which it stays under 1 just above the plasmon, is looked for only where the plasmon lies under 5 eV.", "At 633 nm, by axis, ε is −8.2 + 9.5i at 45° from c, −3.7 + 7.4i along b and −0.52 + 18i at 26° from a. Depending on the polarisation, the reflectance runs from 51 to 64%, a contrast of 13 points.", "Between 0.5 and 5 eV, a small sphere of it in water absorbs with its most prominent peak at 3.55 eV, where its cross-section for each volume is 60 μm² per μm³ and ε is −1.8 + 3.9i for the polarisation that absorbs most. The sphere's plasmon needs ε₁ near −3.5 and a small ε₂.", "From 3.48 eV to 6.25 eV, ε₁ is negative for one polarisation and positive for another, and that is the widest of several such stretches. But to count as hyperbolic it has to be larger in size than ε₂ in both, and no such range is 0.05 eV wide. Within that stretch it comes nearest at 4.08 eV, where ε is −1.4 + 5.3i at 28° from a and 2.6 + 4.3i along b."]}, "run_times": {"this_property": ["r²SCAN single point with independent-particle optics (14 atoms, 225 k-points, 215 bands, k·p interpolation between the k-points): 90 s on 16 vCPUs (AMD EPYC)."]}}